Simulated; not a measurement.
{"formula": "SrNb(BO3)2", "space_group": "P-1", "property": "relaxed structure and formation energy", "method": {"name": "r²SCAN", "program": "dft", "known_error": "On oxides and halides in our tests, it missed measured formation enthalpies by 0.07 eV per atom and volumes by 1% on average. Its competing phases and elements may have used any of our builds. Put on one zero, their energies agreed within 0.13 meV per atom in nine of ten, but about one magnetic run in fifty ended in another state."}, "notes": ["A learned potential took the relaxation's first steps, and DFT finished it. No distortion of lower symmetry was looked for, except any that an order of spins or orbitals brings, so the crystal may be unstable against one.", "The hull is built from a list of measured and predicted phases of these elements, in the same method. Most of those were relaxed by a learned potential and then loosely by DFT, which in a few left the potential's cell as it was.", "In our tests the cohesive energies of 22 transition metals missed by 0.4 eV per atom on average, and a compound carries its elements' errors in proportion.", "A label such as O1 counts that element's sites, in the structure's order.", "Our list of phases has no other structure of this formula, so none was compared.", "r²SCAN can choose the wrong magnetic order, or give one to a crystal that really has none."], "caution": "Some of these results are doubtful; see the notes after them.", "structure": {"cell": {"a": 4.942, "b": 4.985, "c": 6.171, "alpha": 66.95, "beta": 89.84, "gamma": 61.45}, "sites": [["Sr", "1a", 0, 0, 0], ["Nb", "1f", 0.5, 0, 0.5], ["B", "2i", 0.2344, 0.52, 0.7147], ["O", "2i", 0.0612, 0.4288, 0.2798], ["O", "2i", 0.296, 0.7664, 0.711], ["O", "2i", 0.4812, 0.2206, 0.7287]], "relaxed_in": "r²SCAN", "before_relaxation": {"source": "a calculated one from the Alexandria database", "space_group": "P-1", "cell": {"a": 5.002, "b": 5.052, "c": 6.252, "alpha": 66.71, "beta": 89.72, "gamma": 61.13}, "sites": [["Sr", "1a", 0, 0, 0], ["Nb", "1f", 0.5, 0, 0.5], ["B", "2i", 0.2355, 0.5198, 0.7139], ["O", "2i", 0.0596, 0.429, 0.281], ["O", "2i", 0.2957, 0.7643, 0.7116], ["O", "2i", 0.4823, 0.221, 0.7274]]}}, "values": {"formation_energy_eV_per_atom": -2.836, "energy_above_hull_meV_per_atom": 71, "cohesive_energy_eV_per_atom": 6.6, "band_gap_eV": 0.56, "gap_is_direct": false, "least_direct_gap_eV": 0.68, "density_g_per_cm3": 4.14, "volume_Å3_per_atom": 11.97, "magnetic_order": "ferromagnetic", "kind_of_order_is_decided_in_this_method": false, "net_moment_μB_per_formula_unit": 1.0, "dimensions_of_bonding": 3, "is_polar": false, "nearest_neighbours_Å": {"B–O": 1.36, "Nb–O": 2.0, "Sr–O": 2.54}, "neighbours": {"Sr": "6 O (2 at 2.54, 2 at 2.55 and 2 at 2.58 Å) [SrO₆ octahedron, angles 85 to 95°; 4 more O at 3.27 to 3.34 Å]", "Nb": "6 O (2 at 2.00, 2 at 2.08 and 2 at 2.10 Å) [NbO₆ octahedron]", "B": "3 O (1 at 1.36, 1 at 1.37 and 1 at 1.39 Å)", "O1": "1 B at 1.36 Å, 1 Nb at 2.10 Å (B–O–Nb 129°) and 1 Sr at 2.55 Å", "O2": "1 B at 1.39 Å, 1 Nb at 2.00 Å (B–O–Nb 133°) and 1 Sr at 2.58 Å", "O3": "1 B at 1.37 Å, 1 Nb at 2.08 Å (B–O–Nb 127°) and 1 Sr at 2.54 Å"}, "shortest_distances_of_other_pairs_Å": {"Sr–Nb": 3.95}, "lowest_mixture_of_other_formulas": [{"formula": "SrB4O7", "space_group": "Pmn2_1", "share_of_atoms": 0.562, "formation_energy_eV_per_atom": -2.823, "structure_is_from": "the Materials Project"}, {"formula": "SrNb2O6", "space_group": "P2_1/c", "share_of_atoms": 0.309, "formation_energy_eV_per_atom": -3.131, "structure_is_from": "the Materials Project"}, {"formula": "Sr2Nb2O7", "space_group": "Cmc2_1", "share_of_atoms": 0.103, "formation_energy_eV_per_atom": -3.201, "structure_is_from": "the Materials Project"}, {"formula": "NbB", "space_group": "Cmcm", "share_of_atoms": 0.025, "formation_energy_eV_per_atom": -0.851, "structure_is_from": "the Materials Project"}], "energy_above_that_mixture_meV_per_atom": 71}, "notes_on_the_results": {"notes": ["Another state ties with parallel spins, which are shown by convention.", "Through its 6 O, Sr shares corners with 6 Nb and 6 B. Through its 6 O, Nb shares corners with 6 Sr and 6 B. Through its 3 O, B shares corners with 3 Sr and 3 Nb.", "The formation energy is relative to fcc Sr (ferromagnetic in r²SCAN, unlike the real metal; the moments lower that metal by about 8 meV per Sr atom), bcc Nb, α-rhombohedral B and O₂ molecules.", "The magnetic order is undecided, since the lowest states are too close to rank with confidence.", "The gap depends on the order: in r²SCAN and on the same k-points, another state, with opposed spins and no net moment, has a gap that is 0.07 eV wider.", "The band gap is indirect, from a point near k = (0.36, −0.09, 0.07) to Γ. Both edges of the gap belong to the majority spin. The least direct gap within one spin lies at a point near k = (0.3, −0.05, 0.14). Here k is in the reciprocal axes of the conventional cell.", "Without a U, the gap in r²SCAN of a compound with moments on an open d shell can be several times too narrow."]}, "run_times": {"relaxation_and_ground_state": ["The learned potential PET-MAD, first guess at the structure, which DFT may not use (10 atoms): 10 s on 4 vCPUs (Intel Xeon).", "r²SCAN single point, 2 runs (10 atoms): 9 s (168 k-points, light settings) and 16 s (80 k-points, spin-polarised) on 4 vCPUs (AMD EPYC).", "r²SCAN single point, 14 runs (spin-polarised): from 6 s (10 atoms, 168 k-points, light settings) to 29 s (20 atoms, 192 k-points) on 16 vCPUs (AMD EPYC), summing to 2.6 min.", "r²SCAN relaxation, 3 runs (10 atoms, spin-polarised): from 14 s (360 k-points, 2 steps) to 24 s (168 k-points, 10 steps) on 16 vCPUs (AMD EPYC), summing to 55 s.", "r²SCAN single point with band energies, 3 runs (10 atoms, 384 k-points, spin-polarised): from 14 s (bands at 30 k-points) to 22 s (bands at 602 k-points) on 16 vCPUs (AMD EPYC), summing to 53 s.", "Together these used 73 vCPU-minutes."]}}